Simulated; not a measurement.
{"formula": "MnSn2S3", "space_group": "Pnma", "property": "magnetic ordering temperature, exchange couplings and magnons", "method": {"name": "r²SCAN linear response, with a classical Monte Carlo", "program": "The DFT code and UppASD 6.0.2"}, "notes": ["These values belong to the calculated collinear order, which may well not be the real one, and another order would have others.", "The spins are turned slightly, with all the electrons free to relax, and the energy is mapped on E = −Σ J e·e over pairs of unit vectors, so a positive J favours parallel spins.", "The model leaves out anisotropy, which can hold a collinear order against a small gain.", "The Curie–Weiss temperature is much rougher than an ordering temperature, and can have the wrong sign where couplings compete.", "A coupling's neighbours are the number of such pairs that an atom of its first site has, on average.", "With the same couplings, quantum spins S would have mean-field and Curie–Weiss temperatures (S + 1)/S times as large as these classical ones.", "The values leave out spin–orbit coupling.", "The remaining notes are on the crystal's structure and ground state.", "Without a U, the gap in r²SCAN+rVV10 of a compound with moments on an open d shell can be several times too narrow.", "r²SCAN+rVV10 can choose the wrong magnetic order, or give one to a crystal that really has none."], "values": {"neel_temperature_K": 88, "mean_field_temperature_K": 272, "curie_weiss_temperature_K": -305, "model_keeps_the_order": false, "magnon_bandwidth_meV": null, "mean_spins_with_what_they_induce_μB": {"Mn": 4.9}, "chief_couplings": [{"pair": "Mn–Mn", "distance_Å": 4.02, "neighbours": 2, "spins": "opposed", "J_meV": -31.6}, {"pair": "Mn–Mn", "distance_Å": 5.87, "neighbours": 2, "spins": "parallel", "J_meV": -1.1}, {"pair": "Mn–Mn", "distance_Å": 7.11, "neighbours": 4, "spins": "opposed", "J_meV": -1.8}, {"pair": "Mn–Mn", "distance_Å": 7.78, "neighbours": 2, "spins": "half opposed", "J_meV": -1.5}]}, "structure": {"cell": {"a": 8.435, "b": 4.016, "c": 17.006}, "sites": [["Mn", "4c", 0.1282, 0.25, 0.1301], ["Sn", "4c", 0.0689, 0.25, 0.7364], ["Sn", "4c", 0.1949, 0.25, 0.456], ["S", "4c", 0.02, 0.25, 0.8903], ["S", "4c", 0.1462, 0.25, 0.2716], ["S", "4c", 0.3704, 0.25, 0.0579]], "relaxed_in": "r²SCAN+rVV10", "starting_structure": "a calculated one from the Alexandria database"}, "ground_state": {"method": "r²SCAN+rVV10", "program": "dft", "energy_above_hull_meV_per_atom": 105, "magnetic_order": "antiferromagnetic"}, "notes_on_the_results": {"notes": ["In this calculation it is an insulator.", "All of one atom's couplings add up to: Mn +70.3 meV. In such a sum each counts as positive where it favours this order. The model fades them out between 7 and 14 Å, and each sum is of the faded ones, though the chief couplings are given whole. In the model, parallel spins lie 75 meV per spin above this order, with the structure held.", "Cooling periodic samples in UppASD finds nothing that counts as another order, but minimising the model's energy in our own scripts finds a coplanar state, such as a spiral, 0.05 meV per spin below this order. That gain is 0.1% of that state's energy. In that state the Mn–Mn pairs at 7.78 Å that are parallel in this order have a mean cosine of −0.08, and the Mn–Mn pairs at 7.78 Å that are opposed in this order have a mean cosine of −0.08.", "In a classical Monte Carlo (UppASD) a sample that wasn't shaped for the lower state orders at 88 K, against 272 K in mean field. That state isn't the collinear order that was calculated, but is nearly level with it and has no net moment either, so those temperatures are taken for the crystal's. In one direction its order has next to no stiffness, since its layers or chains are hardly coupled or since couplings cancel, and a lone layer or chain of such spins never quite orders. So the Monte Carlo's figure is only an estimate: the temperature at which the order spreads across the finite sample that was simulated, or across one of its layers. Whether and where the real crystal orders would depend on its anisotropy and on quantum fluctuations, which are left out.", "The response is on a k-mesh of 24 points, with a smearing of 0.05 eV.", "For Cr, Mn, Fe and Ni, r²SCAN's couplings are usually too strong (judging by Alaei et al., arXiv:2504.15764). Classical spins order too low, which partly hides that in the temperature."]}, "run_times": {"this_property": ["r²SCAN single point (48 atoms, 16 k-points, spin-polarised, light settings): 25 s on 16 vCPUs (AMD EPYC).", "r²SCAN single point with exchange couplings (48 atoms, 24 k-points, spin-polarised): 17 min on 16 vCPUs (Intel Xeon).", "UppASD, classical Heisenberg Monte Carlo temperature scan with the model's ground state and spin waves (8 spins and 320 couplings per cell, supercells of some thousands of spins): 3.9 min on 2 vCPUs (AMD EPYC).", "Together these used 4.8 vCPU-hours."]}}